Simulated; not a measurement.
{"formula": "PbCrO4", "space_group": "P2_1/c", "property": "relaxed structure and ground state", "method": {"name": "PBE", "program": "VASP 6.6.1", "in_general": "The crystal is relaxed with density functional theory in VASP, a plane-wave PAW code, using PBE, a GGA functional, with spin. DFT starts from a learned potential's guess (PET-MAD or PET-OMat) where that lies near the starting structure, and from the starting structure too where the guess goes far. A few collinear magnetic orders are tried wherever a moment survives, and the relaxation keeps the starting symmetry unless such an order lowers it. All this is at 0 K, for perfectly ordered crystals, without zero-point energy, spin–orbit coupling, a Hubbard U or long-range dispersion forces. VASP gives the energies, forces and stresses, and our own optimiser moves the atoms and the cell, with the stress corrected for the finite cutoff.", "caveats": ["Spin–orbit coupling, which is left out, may narrow this gap. In our tests on 186 insulators with lead, pooled over methods from PBE and r²SCAN to hybrids and G₀W₀, it took 0.3 eV off the gap in the median, and up to 1.4."]}, "structure": {"cell": {"a": 6.912, "b": 7.632, "c": 8.84, "beta": 126.56}, "sites": [["Pb", "4e", 0.1893, 0.1311, 0.2842], ["Cr", "4e", 0.3162, 0.6653, 0.2015], ["O", "4e", 0.1472, 0.6549, 0.6251], ["O", "4e", 0.1832, 0.5164, 0.2468], ["O", "4e", 0.3486, 0.5944, 0.0384], ["O", "4e", 0.4091, 0.2089, 0.1125]], "relaxed_in": "PBE", "starting_structure": "a measured one from the Crystallography Open Database", "before_relaxation": {"space_group": "P2_1/c", "cell": {"a": 6.799, "b": 7.438, "c": 8.727, "beta": 127.11}, "sites": [["Pb", "4e", 0.1756, 0.1455, 0.2787], ["Cr", "4e", 0.3192, 0.6636, 0.2011], ["O", "4e", 0.1355, 0.6575, 0.6245], ["O", "4e", 0.1964, 0.5042, 0.2538], ["O", "4e", 0.3437, 0.5999, 0.0295], ["O", "4e", 0.396, 0.2141, 0.1141]]}}, "values": {"volume_Å3_per_atom": 15.61, "density_g_per_cm3": 5.73, "formation_energy_eV_per_atom": -1.691, "band_gap_eV": 1.94, "least_direct_gap_eV": 2.02, "magnetic_order": "none"}, "measured": ["Measured at an unlisted temperature: a = 6.799 Å, b = 7.438 Å, c = 8.727 Å and β = 127.11° (Effenberger and Pertlik, Zeitschrift für Kristallographie, 1986; COD 9015975). The relaxed volume is 6.4% larger. In the measured cell, the relaxed fractional coordinates put every atom within 0.14 Å of its measured place."], "notes_on_the_results": {"notes": ["Relaxed PbCrO₄: space group P2_1/c, 24 atoms in the primitive cell, 15.61 Å³ per atom, 5.73 g/cm³", "Neighbours: Pb has 8 O at 2.51 to 2.96 Å [1 more O at 3.31 Å]. Cr has 4 O at 1.64 to 1.68 Å [CrO₄ tetrahedron, angles 105 to 112°]. O1 has 1 Cr at 1.66 Å and 2 Pb at 2.52 and 2.92 Å. O2 has 1 Cr at 1.65 Å and 2 Pb at 2.58 and 2.96 Å. O3 has 1 Cr at 1.68 Å and 2 Pb at 2.51 and 2.60 Å. O4 has 1 Cr at 1.64 Å and 2 Pb at 2.64 and 2.78 Å. The shortest Pb–Cr distance is 3.35 Å.", "Formation energy: −1.691 eV per atom, from fcc Pb (space group Fm-3m), antiferromagnetic bcc Cr (space group Im-3m) and O₂ molecules.", "Magnetism: no moments survive from a start with parallel spins.", "Band gap (PBE): 1.94 eV, indirect, from a point near k = (0.44, 0, −0.33) to the zone-boundary point k = (0.5, 0, 0). The least direct gap is 2.02 eV, at a point near k = (0.49, 0.03, −0.18). Spin–orbit coupling, which is left out, may narrow this gap. In our tests on 186 insulators with lead, pooled over methods from PBE and r²SCAN to hybrids and G₀W₀, it took 0.3 eV off the gap in the median, and up to 1.4. Here k is in the reciprocal axes of the conventional cell."]}, "run_times": {"this_calculation": ["The learned potential PET-OMat, first guess at the structure, which DFT may not use (24 atoms): 9 s on 4 vCPUs (AMD EPYC).", "VASP, PBE single point (24 atoms, 16 k-points, spin-polarised, light settings): 99 s on 32 vCPUs (Intel Xeon).", "The learned potential PET-OMat, finite-difference Hessian to precondition DFT's relaxation, 2 runs (24 atoms): 9 to 11 s each on 4 vCPUs (Intel Xeon).", "VASP, PBE relaxation, 2 runs (24 atoms): 5.2 min (16 k-points, 6 steps) and 9.0 min (60 k-points, 3 steps) on 32 vCPUs (Intel Xeon).", "VASP, PBE single point with band energies (24 atoms, 30 k-points, bands at 119 k-points): 14 min on 32 vCPUs (Intel Xeon).", "Together these used 16 vCPU-hours."]}}